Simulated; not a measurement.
{"formula": "CeC2", "space_group": "I4/mmm", "property": "a calculation that gave no result", "of": {"calculation": "magnetocrystalline anisotropy", "settings": {"functional": "r2SCAN", "self-consistent": false}}, "method": {"name": "magnetocrystalline anisotropy, for the crystal as relaxed in r²SCAN", "program": "dft"}, "notes": ["The remaining notes are on the crystal's structure and ground state.", "r²SCAN leaves the 4f electron of trivalent Ce at the Fermi level, which can make an insulator a metal. A partly filled 4f shell has several states in r²SCAN, and a calculation can end in one that is up to 0.1 eV per atom above the lowest.", "r²SCAN can give a metal moments that are too large, or that the real one lacks, and can choose the wrong order."], "structure": {"cell": {"a": 3.812, "c": 6.394}, "sites": [["Ce", "2a", 0, 0, 0], ["C", "4e", 0, 0, 0.3984]], "relaxed_in": "r²SCAN", "starting_structure": "a measured one from the Crystallography Open Database"}, "ground_state": {"method": "r²SCAN", "program": "dft", "energy_above_hull_meV_per_atom": 0, "magnetic_order": "antiferromagnetic"}, "notes_on_the_results": {"notes": ["The anisotropy is not settled, since the spins' response to spin–orbit coupling could not be solved."]}, "run_times": {"this_calculation": ["r²SCAN single point with force-theorem magnetic anisotropy, stopped by an error (6 atoms, 432 k-points, spin-polarised): 12 s on 16 vCPUs (AMD EPYC)."]}}